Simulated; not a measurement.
{"material": "amorphous SiO₂/largely crystalline HfO₂ with an oxide layer of Ba, at 3.6×10¹⁴ cations/cm²", "family": "thinner and thicker dipole layers between amorphous silica and largely crystalline hafnia", "design": {"dopant": "Ba", "codopant": null, "share": 50, "cations": 4}, "added_cations_1e14_per_cm2": {"Ba": 3.63}, "method": "Learned potentials made this structure. NEP89 quenched the two films, and PET-MAD relaxed them, and then, with every mass set to 25 u, melted the middle of the stack at 5000 K, held it at 3200 K for 4.5 ps, cooled it to 1400 K in 9 ps and then to 100 K, and relaxed it. r²SCAN at 500 eV (PAW, Γ point, dipole correction) then relaxed it for up to 12 steps, towards 0.12 eV/Å. Atoms tagged 0 stayed where the potentials put them, and those tagged 2 moved as one body. The undoped stacks' and crystalline oxides' values were calculated beforehand in the DFT code, with the same PAW files. A threshold shift is the vacuum step of a blank, which is the same stack with a layer of HfO₂, less this stack's. The blank's layer has as many cations as this one. What HSE06 adds to the blank is taken from a blank with eight. No cell was tested for whether bonds still join the silica to the hafnia.", "check_against_measurements": "At this dose the method failed its check. With La, Al and Y, mean shifts from the blank were 0.165 V off, where predicting no shift gives 0.166, though the three came out in the measured order. From the stack with no layer, which wasn't the check's zero, they were 0.05 V off. The measured values were interpolated or scaled from other doses, and the other elements and quantities are unchecked at this one. No measured shift was compared for Ba.", "limits": "There is no silicon channel, gate metal or fixed charge, and the layer was put at the interface by hand. The potentials have no explicit long-range electrostatics. PET-MAD's energies favour large dipoles more than r²SCAN's do, so it probably exaggerates differences between layers. The slab's free faces can set its gap. The melt's height is fixed by an assumed volume for each oxide, which the added thickness mostly repeats.", "note": "This is one small glass. Its step scatters from glass to glass by 0.6 to 1.2 V, depending on the layer, so only the mean of many is a prediction. A state's shares are as the DFT code divides it among the atoms, and another division would give other shares.", "zero_of_the_shifts": "The blank only adds HfO₂ to HfO₂, which should shift nothing, yet its vacuum step lies 0.21 ± 0.05 V from that of the stack with no layer, for an unknown cause. So the zero of these shifts is unsure by about that much, and those from the blank were mostly more negative than the measured ones.", "threshold_shift_of_all_cells_V": {"mean": -0.871, "standard_error": 0.087, "cells": 127, "mean_from_the_stack_with_no_layer": -0.658}, "r2SCAN": {"vacuum_step_hafnia_less_silica_eV": -0.554, "slab_gap_eV": 3.939, "highest_filled_state_shares": {"Si": 0.0, "O": 0.95, "Hf": 0.05, "Ba": 0.0}, "lowest_empty_state_shares": {"Si": 0.1, "O": 0.6, "Hf": 0.05, "Ba": 0.25}, "threshold_shift_V": -1.419, "largest_force_left_eV_per_angstrom": 0.166, "dopants": {"Ba": {"effective_coordination_number": 4.01, "oxygen_bond_angstrom": 2.59, "share_of_its_oxygens_on_Si": 0.58, "share_of_its_oxygens_on_Hf": 0.58}}, "Si_O_Si_bridges": 44, "oxygens_on_one_Si": 8, "O_O_bonds": 0}, "structure_from_the_learned_potentials": {"cell_angstrom": [10.5, 10.5, 28.0], "elements": "Si O O O O O Si Si Si O O Si O O O O Si O Si O O Si Si O O O Si O O Si O O Si Si O Si O Si O O Si Si Si O O O O O Si O O O O O O O O O Si O O O Si O Si O Si O O O Si O Hf Hf Hf O O O O O O O O O O O O Hf Hf Hf O O Hf Hf Hf O Hf Hf O Hf Hf O O O O O Hf O O O Hf Hf O Hf O O O Hf O Hf O O O O O O O O Hf O O O O O O Hf Hf Hf O Hf O O O O O O Ba O O Ba Ba Ba", "tags": "11100010111010010101100000010100011110001100100101010010101101101001010122221122211221111112112221212121112211112111221221111222221221212221112211111111", "positions_angstrom": [[9.274, 5.819, 11.154], [9.085, 5.138, 9.712], [3.45, 0.779, 12.296], [1.648, 9.165, 5.536], [3.771, 7.743, 5.158], [7.476, 1.032, 5.799], [3.366, 2.42, 12.272], [8.667, 5.42, 8.212], [3.353, 9.945, 16.205], [0.217, 5.133, 11.562], [6.662, 1.418, 10.136], [5.131, 8.196, 5.945], [2.196, 10.284, 10.337], [7.151, 5.95, 8.092], [3.136, 3.356, 7.101], [7.15, 8.785, 12.556], [9.757, 3.975, 6.19], [0.757, 4.772, 17.175], [4.71, 3.02, 7.074], [4.549, 2.763, 11.222], [1.778, 4.362, 9.325], [0.182, 9.459, 6.152], [2.316, 7.725, 5.854], [6.136, 0.165, 7.821], [9.752, 8.157, 5.815], [8.655, 4.036, 7.378], [6.038, 0.501, 6.262], [6.035, 9.793, 18.84], [9.465, 2.635, 5.385], [1.672, 4.656, 10.939], [4.958, 1.707, 6.136], [1.26, 6.576, 5.435], [10.224, 6.617, 6.0], [3.562, 10.115, 11.188], [7.897, 2.087, 17.158], [5.716, 2.77, 10.104], [5.536, 5.206, 12.751], [5.891, 5.716, 7.103], [1.317, 1.88, 8.403], [0.708, 3.971, 6.907], [6.248, 10.454, 9.452], [6.563, 5.32, 11.576], [0.189, 0.71, 8.562], [9.818, 6.382, 7.571], [1.061, 8.125, 10.923], [0.458, 9.828, 7.728], [9.933, 0.17, 5.436], [8.992, 7.424, 11.096], [9.016, 1.282, 6.153], [0.365, 10.212, 12.468], [6.062, 6.858, 5.929], [10.278, 0.221, 10.053], [9.345, 1.273, 7.773], [4.539, 5.926, 7.995], [3.528, 7.628, 9.782], [2.402, 7.455, 7.465], [6.515, 6.795, 10.846], [9.585, 5.311, 5.262], [0.775, 9.78, 11.005], [6.524, 4.122, 10.429], [4.741, 8.423, 7.516], [4.802, 10.164, 10.178], [2.578, 7.531, 11.056], [5.104, 2.772, 8.618], [7.446, 8.139, 11.153], [5.697, 9.625, 5.439], [1.774, 3.389, 7.972], [2.568, 5.948, 11.426], [5.662, 4.224, 6.504], [8.159, 5.136, 12.13], [3.788, 7.325, 8.271], [7.236, 9.234, 9.896], [4.425, 4.489, 22.402], [7.925, 9.741, 22.42], [6.174, 1.824, 21.305], [7.925, 0.709, 21.028], [4.408, 6.927, 17.358], [0.38, 9.855, 16.857], [6.176, 8.447, 22.789], [4.426, 3.236, 20.817], [7.928, 8.49, 20.835], [3.041, 4.468, 15.939], [2.976, 8.686, 15.261], [6.172, 5.636, 22.835], [6.171, 0.39, 22.841], [3.383, 8.641, 12.003], [6.193, 2.011, 19.199], [2.573, 5.889, 17.241], [4.418, 8.423, 18.717], [6.441, 6.135, 17.36], [6.256, 7.329, 19.158], [4.425, 0.708, 21.02], [9.703, 5.971, 17.698], [0.935, 3.364, 18.702], [4.424, 9.743, 22.417], [0.924, 0.71, 21.021], [0.924, 4.49, 22.407], [7.886, 3.446, 18.664], [4.427, 8.488, 20.834], [6.22, 0.771, 17.473], [7.923, 4.488, 22.406], [4.822, 2.221, 17.017], [2.674, 0.393, 22.838], [7.949, 10.125, 17.14], [8.101, 7.382, 17.235], [9.653, 4.571, 19.124], [2.676, 7.078, 21.314], [9.671, 3.197, 22.781], [9.663, 2.074, 19.163], [2.597, 7.436, 19.181], [4.353, 3.172, 18.7], [0.92, 8.722, 18.509], [9.678, 8.449, 22.791], [7.941, 8.77, 18.708], [2.82, 4.594, 18.715], [2.919, 9.584, 17.814], [7.925, 5.964, 21.022], [9.674, 1.827, 21.309], [6.066, 5.996, 15.504], [9.676, 7.08, 21.316], [2.676, 5.637, 22.835], [0.894, 7.238, 17.08], [5.982, 4.484, 18.49], [9.767, 7.372, 19.174], [2.64, 2.107, 19.197], [2.676, 3.197, 22.773], [0.92, 3.236, 20.823], [9.676, 0.392, 22.842], [2.675, 1.826, 21.304], [7.924, 3.237, 20.82], [8.096, 4.838, 17.148], [9.674, 5.637, 22.835], [0.926, 5.961, 21.021], [0.722, 2.149, 17.09], [0.925, 8.487, 20.834], [2.021, 2.657, 15.44], [0.925, 9.744, 22.416], [6.175, 7.079, 21.314], [6.173, 3.195, 22.774], [9.648, 0.79, 17.546], [4.998, 10.014, 16.34], [0.532, 2.631, 14.273], [4.426, 5.962, 21.017], [2.675, 8.449, 22.788], [3.442, 2.858, 13.789], [2.024, 3.204, 11.622], [9.815, 2.177, 12.361], [2.674, 0.785, 15.628], [9.7, 9.888, 19.043], [5.291, 7.837, 14.054], [0.596, 8.782, 14.6], [5.647, 3.716, 14.821]]}, "structure_after_r2SCAN": {"cell_angstrom": [10.5, 10.5, 28.0], "elements": "Si O O O O O Si Si Si O O Si O O O O Si O Si O O Si Si O O O Si O O Si O O Si Si O Si O Si O O Si Si Si O O O O O Si O O O O O O O O O Si O O O Si O Si O Si O O O Si O Hf Hf Hf O O O O O O O O O O O O Hf Hf Hf O O Hf Hf Hf O Hf Hf O Hf Hf O O O O O Hf O O O Hf Hf O Hf O O O Hf O Hf O O O O O O O O Hf O O O O O O Hf Hf Hf O Hf O O O O O O Ba O O Ba Ba Ba", "tags": "11100010111010010101100000010100011110001100100101010010101101101001010122221122211221111112112221212121112211112111221221111222221221212221112211111111", "positions_angstrom": [[9.37, 5.797, 11.087], [9.14, 5.064, 9.678], [3.528, 0.826, 12.405], [1.648, 9.165, 5.536], [3.771, 7.743, 5.158], [7.476, 1.032, 5.799], [3.55, 2.482, 12.336], [8.667, 5.42, 8.212], [4.469, 10.338, 16.271], [0.298, 5.084, 11.516], [6.775, 1.452, 10.06], [5.131, 8.196, 5.945], [2.333, 10.361, 10.38], [7.151, 5.95, 8.092], [3.136, 3.356, 7.101], [7.388, 8.856, 12.414], [9.757, 3.975, 6.19], [1.449, 5.006, 17.401], [4.71, 3.02, 7.074], [4.675, 2.715, 11.211], [1.846, 4.334, 9.339], [0.182, 9.459, 6.152], [2.316, 7.725, 5.854], [6.136, 0.165, 7.821], [9.752, 8.157, 5.815], [8.655, 4.036, 7.378], [6.038, 0.501, 6.262], [6.776, 10.031, 18.934], [9.465, 2.635, 5.385], [1.787, 4.672, 10.943], [4.958, 1.707, 6.136], [1.26, 6.576, 5.435], [10.224, 6.617, 6.0], [3.676, 10.171, 11.265], [8.682, 2.361, 17.456], [5.81, 2.784, 10.068], [5.698, 5.267, 12.786], [5.891, 5.716, 7.103], [1.317, 1.88, 8.403], [0.708, 3.971, 6.907], [6.329, 10.474, 9.442], [6.666, 5.35, 11.558], [0.189, 0.71, 8.562], [9.818, 6.382, 7.571], [1.165, 8.2, 10.931], [0.458, 9.828, 7.728], [9.933, 0.17, 5.436], [9.109, 7.392, 10.914], [9.016, 1.282, 6.153], [0.557, 10.317, 12.492], [6.062, 6.858, 5.929], [10.368, 0.22, 10.067], [9.345, 1.273, 7.773], [4.539, 5.926, 7.995], [3.58, 7.67, 9.783], [2.402, 7.455, 7.465], [6.618, 6.821, 10.823], [9.585, 5.311, 5.262], [0.904, 9.846, 11.027], [6.578, 4.156, 10.412], [4.741, 8.423, 7.516], [4.936, 10.204, 10.28], [2.667, 7.585, 11.086], [5.104, 2.772, 8.618], [7.599, 8.153, 11.03], [5.697, 9.625, 5.439], [1.774, 3.389, 7.972], [2.64, 5.989, 11.415], [5.662, 4.224, 6.504], [8.262, 5.174, 12.104], [3.788, 7.325, 8.271], [7.329, 9.232, 9.774], [5.155, 4.791, 22.686], [8.655, 10.043, 22.705], [6.904, 2.126, 21.59], [8.655, 1.011, 21.312], [5.102, 7.116, 17.588], [1.301, 10.179, 17.331], [6.906, 8.749, 23.074], [5.156, 3.538, 21.102], [8.658, 8.792, 21.119], [3.597, 4.706, 15.956], [4.014, 9.103, 15.332], [6.902, 5.938, 23.119], [6.901, 0.692, 23.126], [3.483, 8.679, 12.046], [6.936, 2.281, 19.47], [3.262, 6.105, 17.329], [5.173, 8.622, 18.988], [7.148, 6.346, 17.542], [6.984, 7.578, 19.413], [5.155, 1.01, 21.304], [10.417, 6.226, 17.926], [1.688, 3.645, 18.972], [5.154, 10.045, 22.701], [1.654, 1.012, 21.305], [1.654, 4.792, 22.692], [8.62, 3.732, 18.945], [5.157, 8.79, 21.118], [7.028, 1.089, 17.665], [8.653, 4.79, 22.69], [5.591, 2.576, 17.287], [3.405, 0.695, 23.122], [8.774, 10.39, 17.397], [8.782, 7.626, 17.482], [10.389, 4.869, 19.381], [3.406, 7.381, 21.599], [10.401, 3.499, 23.065], [10.431, 2.368, 19.456], [3.311, 7.854, 19.457], [5.117, 3.449, 18.99], [1.564, 8.899, 18.869], [10.408, 8.751, 23.075], [8.629, 9.024, 18.955], [3.582, 4.869, 18.83], [4.214, 9.96, 17.855], [8.655, 6.266, 21.306], [10.404, 2.129, 21.594], [6.726, 6.062, 15.695], [10.406, 7.382, 21.6], [3.406, 5.939, 23.12], [1.639, 7.485, 17.352], [6.736, 4.779, 18.798], [10.48, 7.631, 19.425], [3.372, 2.42, 19.481], [3.406, 3.499, 23.057], [1.65, 3.539, 21.108], [10.406, 0.694, 23.126], [3.405, 2.128, 21.588], [8.654, 3.539, 21.105], [8.828, 5.083, 17.397], [10.404, 5.939, 23.12], [1.656, 6.264, 21.306], [1.472, 2.424, 17.357], [1.655, 8.789, 21.118], [2.57, 2.821, 15.635], [1.655, 10.046, 22.701], [6.905, 7.381, 21.598], [6.904, 3.497, 23.059], [10.418, 1.024, 17.91], [6.066, 10.673, 16.1], [1.078, 2.238, 14.556], [5.156, 6.264, 21.301], [3.405, 8.751, 23.072], [3.749, 3.021, 13.803], [2.18, 3.267, 11.709], [10.199, 2.22, 12.614], [3.51, 1.099, 15.824], [10.374, 10.142, 19.391], [5.823, 7.784, 14.058], [1.671, 9.794, 14.819], [5.984, 3.843, 14.934]]}, "run_times": ["melt and quench of 2 cells with the learned potential PET-MAD, 64 runs (152 atoms): 2,449 to 5,325 s each on 4 vCPUs (AMD EPYC, Intel Xeon).", "r²SCAN relaxation, 127 runs (152 atoms): 85 to 1,193 s each on 16 vCPUs (AMD EPYC, Intel Xeon).", "HSE06 single point, 4 runs (152 atoms): 328 to 542 s each on 16 vCPUs (AMD EPYC)."]}